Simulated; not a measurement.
{"material": "amorphous Hf₀.₉Dy₀.₁O₁.₉₅ on InP", "family": "amorphous insulators on silicon, germanium and other cubic channels", "design": {"channel": "InP", "host": "Hf", "guest": "Dy", "share": 0.1, "nitrogen": 0}, "what": "one periodic stack of amorphous Hf₀.₉Dy₀.₁O₁.₉₅ and InP(001), with two interfaces", "formula": "Dy4Hf40In48O98P40", "method": "A stack is periodic, with two abrupt interfaces on InP(001), and has no native oxide, interlayer, hydrogen or fixed charge. Both of the channel's faces end in In. The insulator has just enough extra anions to take the electrons of the faces' cut bonds. The insulator was melted and quenched between the faces by the learned potential PET-MAD, with every mass set to 25 u, under restraints that keep the channel whole, its back bonds free of anions, the anions apart and the film unpolarised. Then r²SCAN relaxed it for up to about eight steps at one k-point, with the channel's inner planes held, and lined up the two sides by the potentials at their atoms. The insulator's edges are medians over 6 cells of the glass alone, which PET-MAD quenched and r²SCAN relaxed. They are from PBE0 with 1/ε∞ of exact exchange, in one snapshot of PET-MAD's zero-point and 300 K vibrations. The channel's edges are HSE06's at r²SCAN's lattice, with the valence edge raised as spin–orbit coupling raises r²SCAN's. The code is our DFT code, but for the channel's lattice and spin–orbit shift and the glass's ε∞, which are VASP's.", "check_against_measurements": {"summary": "This method failed its check, against internal photoemission from one group on 12 channels and photoemission from seven groups on silicon. Between channels, a change in the insulator's conduction edge over the channel's valence edge was 0.68 eV off (root mean square), where 0.5 was allowed and predicting no change gives 0.70. A change of insulator was 0.69 eV off for electrons, against 0.64, and 0.87 for holes, against 0.92. Without silica, both were about twice as far off as predicting no change. Against internal photoemission, the conduction edges of insulators other than silica lay 0.5 eV too low on silicon, on average, and 0.5 eV too high on germanium. Barriers for holes were 0.7 eV too high on average, and Al₂O₃'s and HfO₂'s on silicon 0.9 to 2.3 eV too high. Nine of the alloy channels weren't compared, SiGe among them. The channel's gap, which the barrier for electrons subtracts, is unchecked, as are the density, the permittivity and the bonds.", "properties": {}}, "known_limit": "Where our DFT code holds a lanthanide's 4f shell in the core, it uses pslibrary's PAW files with an added f projector. That projector was set by agreement with VASP, so a repeat in VASP isn't wholly independent.", "caveats": ["The potential feels no long-range field, and it sets where the ions near the interface end up, and so the interface's dipole. Melting eight pairs again in r²SCAN moved their mean barriers by up to 0.7 eV, and the standard errors leave that out.", "A stack has a gap if r²SCAN gives it over 0.3 eV at its one k-point. The others are averaged in, and the mean is unsound if they are the majority.", "The learned potential treated Dy as Y. DFT has Dy with its 4f shell in the core, so the edges leave out any 4f levels.", "By our own rule, a cell is partly crystallised if its cations' strongest Bragg peak is over half a perfect crystal's. Glassy ones have 0.15 to 0.4 of it, and some lie between.", "The hybrid's gaps of these glasses can miss those of real films by about 2 eV either way. Silica's is 9.9 eV against a measured 8.9 (Afanas'ev and Stesmans, 2000)."], "this_stack": {"electron_barrier_ev": 2.315, "hole_barrier_ev": 2.376, "r2scan_gap_at_one_k_point_ev": 1.675}, "mean_of_all_stacks": {"electron_barrier_ev": 2.571, "hole_barrier_ev": 2.119, "percent_with_a_gap": 100.0}, "partly_crystallised": false, "strongest_bragg_peak_of_the_cations": 0.181, "mean_atom_of_the_channel_faces": {"bonds_to_insulator_anions": 2.375, "bonds_to_insulator_cations": 0.062, "bonds_along_the_face": 0.0, "share_with_under_four_bonds": 0.0}, "largest_force_left_ev_angstrom": 0.135, "quench_ps": 13.8, "structure_from_learned_potential": {"lattice_angstrom": [[11.81, 0.0, 0.0], [0.0, 11.81, 0.0], [0.0, 0.0, 30.482]], "sites_fractional": [["In", 0.9928, 0.9933, 0.4826], ["In", 0.2266, 0.1987, 0.4972], ["In", 0.9894, 0.4836, 0.4863], ["In", 0.2227, 0.7115, 0.4898], ["In", 0.5362, 0.0207, 0.4848], ["In", 0.7504, 0.2756, 0.4946], ["In", 0.5117, 0.5275, 0.4742], ["In", 0.7644, 0.7381, 0.4841], ["P", 0.1274, 0.3523, 0.4436], ["P", 0.3704, 0.1117, 0.4403], ["P", 0.1241, 0.8617, 0.4406], ["P", 0.3664, 0.636, 0.4328], ["P", 0.6268, 0.3758, 0.4335], ["P", 0.8699, 0.1331, 0.4404], ["P", 0.6349, 0.871, 0.4369], ["P", 0.8853, 0.6178, 0.433], ["In", 0.9991, 0.2471, 0.3892], ["In", 0.2482, 0.9936, 0.3895], ["In", 0.0009, 0.7487, 0.3865], ["In", 0.2452, 0.4905, 0.39], ["In", 0.4955, 0.2463, 0.3898], ["In", 0.7537, 0.0034, 0.3885], ["In", 0.5033, 0.7567, 0.387], ["In", 0.7503, 0.5004, 0.3866], ["P", 0.125, 0.125, 0.339], ["P", 0.375, 0.375, 0.339], ["P", 0.125, 0.625, 0.339], ["P", 0.375, 0.875, 0.339], ["P", 0.625, 0.125, 0.339], ["P", 0.875, 0.375, 0.339], ["P", 0.625, 0.625, 0.339], ["P", 0.875, 0.875, 0.339], ["In", 0.0, 0.0, 0.2906], ["In", 0.25, 0.25, 0.2906], ["In", 0.0, 0.5, 0.2906], ["In", 0.25, 0.75, 0.2906], ["In", 0.5, 0.0, 0.2906], ["In", 0.75, 0.25, 0.2906], ["In", 0.5, 0.5, 0.2906], ["In", 0.75, 0.75, 0.2906], ["P", 0.125, 0.375, 0.2421], ["P", 0.375, 0.125, 0.2421], ["P", 0.125, 0.875, 0.2421], ["P", 0.375, 0.625, 0.2421], ["P", 0.625, 0.375, 0.2421], ["P", 0.875, 0.125, 0.2421], ["P", 0.625, 0.875, 0.2421], ["P", 0.875, 0.625, 0.2421], ["In", 0.0, 0.25, 0.1937], ["In", 0.25, 0.0, 0.1937], ["In", 0.0, 0.75, 0.1937], ["In", 0.25, 0.5, 0.1937], ["In", 0.5, 0.25, 0.1937], ["In", 0.75, 0.0, 0.1937], ["In", 0.5, 0.75, 0.1937], ["In", 0.75, 0.5, 0.1937], ["P", 0.125, 0.125, 0.1453], ["P", 0.375, 0.375, 0.1453], ["P", 0.125, 0.625, 0.1453], ["P", 0.375, 0.875, 0.1453], ["P", 0.625, 0.125, 0.1453], ["P", 0.875, 0.375, 0.1453], ["P", 0.625, 0.625, 0.1453], ["P", 0.875, 0.875, 0.1453], ["In", 0.9975, 0.0036, 0.0978], ["In", 0.2479, 0.2531, 0.0974], ["In", 0.0049, 0.5038, 0.0939], ["In", 0.2509, 0.7484, 0.0956], ["In", 0.5046, 0.9968, 0.0966], ["In", 0.7514, 0.2498, 0.0983], ["In", 0.5064, 0.495, 0.0973], ["In", 0.7532, 0.7477, 0.0956], ["P", 0.1476, 0.3896, 0.0458], ["P", 0.3773, 0.1273, 0.0491], ["P", 0.1179, 0.8742, 0.0505], ["P", 0.3937, 0.6304, 0.0499], ["P", 0.6273, 0.3673, 0.0477], ["P", 0.8932, 0.1489, 0.0522], ["P", 0.6417, 0.883, 0.0467], ["P", 0.8809, 0.6352, 0.0396], ["In", 0.0127, 0.2819, 0.9971], ["In", 0.2301, 0.0198, 0.0074], ["In", 0.9863, 0.7887, 0.9908], ["In", 0.3128, 0.4835, 0.9995], ["In", 0.5165, 0.2212, 0.9984], ["In", 0.78, 0.0183, 0.0058], ["In", 0.4999, 0.7736, 0.0022], ["In", 0.7621, 0.4862, 0.0015], ["O", 0.2173, 0.0044, 0.9351], ["O", 0.0988, 0.9983, 0.6575], ["O", 0.8688, 0.8835, 0.5161], ["O", 0.6486, 0.9311, 0.9049], ["O", 0.1363, 0.3698, 0.5659], ["O", 0.4793, 0.1973, 0.9288], ["O", 0.6906, 0.2823, 0.911], ["O", 0.4591, 0.3999, 0.971], ["O", 0.7269, 0.6086, 0.6776], ["O", 0.2789, 0.9114, 0.6146], ["O", 0.9121, 0.1568, 0.9241], ["Hf", 0.3667, 0.24, 0.6228], ["Hf", 0.6574, 0.0877, 0.8058], ["O", 0.7306, 0.3841, 0.7111], ["O", 0.5296, 0.1436, 0.7574], ["Hf", 0.7893, 0.777, 0.6622], ["O", 0.1552, 0.8443, 0.8396], ["Hf", 0.2662, 0.0209, 0.672], ["O", 0.9402, 0.1079, 0.713], ["O", 0.7596, 0.4298, 0.6117], ["O", 0.9631, 0.5867, 0.9088], ["O", 0.3457, 0.8601, 0.9889], ["O", 0.1328, 0.5677, 0.5129], ["O", 0.8382, 0.7784, 0.7357], ["O", 0.1244, 0.1039, 0.8695], ["Hf", 0.8729, 0.3155, 0.9084], ["O", 0.8102, 0.4484, 0.8647], ["Hf", 0.3596, 0.4004, 0.8292], ["O", 0.9921, 0.4983, 0.7959], ["O", 0.2823, 0.5439, 0.8053], ["O", 0.1162, 0.2934, 0.6709], ["O", 0.6382, 0.3827, 0.5423], ["Hf", 0.1237, 0.25, 0.8342], ["Hf", 0.7903, 0.616, 0.8894], ["O", 0.5289, 0.734, 0.9391], ["O", 0.3161, 0.2297, 0.8268], ["O", 0.6216, 0.612, 0.5954], ["O", 0.2813, 0.737, 0.7652], ["O", 0.0739, 0.1334, 0.7892], ["O", 0.3375, 0.2275, 0.5495], ["Hf", 0.8981, 0.6423, 0.7702], ["Hf", 0.8241, 0.4706, 0.6691], ["O", 0.0377, 0.3545, 0.9287], ["O", 0.4445, 0.7774, 0.819], ["O", 0.9358, 0.3146, 0.7461], ["O", 0.6885, 0.5253, 0.9358], ["O", 0.1686, 0.3373, 0.7707], ["O", 0.4509, 0.3916, 0.7739], ["O", 0.8764, 0.9204, 0.6755], ["Hf", 0.0543, 0.9819, 0.8221], ["O", 0.8794, 0.2532, 0.6522], ["Hf", 0.0605, 0.5943, 0.6622], ["Hf", 0.9365, 0.7817, 0.5736], ["O", 0.4073, 0.9356, 0.8961], ["O", 0.9426, 0.5576, 0.7087], ["O", 0.0274, 0.1509, 0.5983], ["Hf", 0.2813, 0.8457, 0.9309], ["O", 0.7673, 0.0616, 0.6211], ["O", 0.5264, 0.6653, 0.7317], ["Dy", 0.7115, 0.245, 0.6082], ["O", 0.7378, 0.0539, 0.7414], ["Hf", 0.254, 0.7454, 0.6079], ["Hf", 0.3376, 0.4941, 0.6621], ["Hf", 0.04, 0.3126, 0.6156], ["O", 0.7566, 0.083, 0.8616], ["O", 0.9767, 0.4672, 0.6321], ["O", 0.3509, 0.4121, 0.6046], ["Hf", 0.4463, 0.7965, 0.7531], ["Hf", 0.031, 0.0442, 0.9307], ["O", 0.889, 0.9596, 0.8077], ["O", 0.4244, 0.1092, 0.6732], ["O", 0.8532, 0.4154, 0.5195], ["O", 0.6266, 0.8066, 0.6616], ["O", 0.1123, 0.813, 0.5719], ["Hf", 0.1307, 0.0, 0.5872], ["Hf", 0.1449, 0.5145, 0.7671], ["Hf", 0.2496, 0.4924, 0.5557], ["Hf", 0.5265, 0.8075, 0.8826], ["O", 0.1103, 0.7902, 0.938], ["O", 0.6488, 0.6066, 0.5032], ["Dy", 0.3612, 0.1085, 0.8845], ["O", 0.9381, 0.6981, 0.6331], ["O", 0.0735, 0.6764, 0.7579], ["Hf", 0.9282, 0.0686, 0.6437], ["Hf", 0.0769, 0.2203, 0.728], ["O", 0.3927, 0.4421, 0.5173], ["Hf", 0.1621, 0.8069, 0.728], ["O", 0.896, 0.7132, 0.8323], ["O", 0.4795, 0.4376, 0.8708], ["O", 0.1502, 0.7452, 0.6672], ["O", 0.8554, 0.6542, 0.5414], ["O", 0.1319, 0.0585, 0.5228], ["O", 0.8553, 0.7657, 0.9135], ["Hf", 0.1129, 0.4946, 0.9051], ["Hf", 0.5713, 0.0615, 0.7035], ["O", 0.3525, 0.3274, 0.6818], ["Hf", 0.0167, 0.7474, 0.8826], ["O", 0.9625, 0.2975, 0.8462], ["O", 0.6494, 0.1062, 0.9752], ["O", 0.2007, 0.3917, 0.8625], ["O", 0.1369, 0.6318, 0.8615], ["Hf", 0.489, 0.3003, 0.5362], ["O", 0.5406, 0.9202, 0.7341], ["O", 0.6786, 0.7277, 0.8643], ["O", 0.6646, 0.1893, 0.6786], ["O", 0.7694, 0.5291, 0.7796], ["O", 0.6155, 0.9634, 0.5401], ["O", 0.0552, 0.9184, 0.7555], ["Hf", 0.7806, 0.8931, 0.8622], ["Dy", 0.3711, 0.2345, 0.7435], ["Hf", 0.8806, 0.9466, 0.7413], ["O", 0.7482, 0.249, 0.7872], ["O", 0.9746, 0.928, 0.8803], ["O", 0.3448, 0.7261, 0.8902], ["O", 0.6652, 0.9216, 0.8155], ["O", 0.3099, 0.8913, 0.7123], ["O", 0.924, 0.9486, 0.9715], ["O", 0.1942, 0.5677, 0.6163], ["Hf", 0.6353, 0.1095, 0.9081], ["O", 0.9583, 0.9592, 0.5879], ["Hf", 0.8563, 0.3854, 0.8024], ["O", 0.2476, 0.1245, 0.6169], ["Hf", 0.272, 0.7122, 0.8321], ["O", 0.0985, 0.1312, 0.9825], ["O", 0.7854, 0.8319, 0.5982], ["Hf", 0.7293, 0.5281, 0.5559], ["Hf", 0.7662, 0.988, 0.5617], ["Hf", 0.5592, 0.6538, 0.6516], ["O", 0.8577, 0.3598, 0.9734], ["O", 0.7769, 0.1585, 0.5458], ["Hf", 0.7946, 0.2221, 0.721], ["O", 0.5225, 0.2374, 0.5977], ["O", 0.5346, 0.1134, 0.8521], ["O", 0.1953, 0.5233, 0.7036], ["O", 0.3026, 0.6733, 0.5506], ["Dy", 0.5944, 0.4946, 0.7414], ["O", 0.5663, 0.1925, 0.4978], ["O", 0.2262, 0.1294, 0.7219], ["O", 0.3853, 0.6668, 0.6431], ["O", 0.5031, 0.4982, 0.6775], ["Hf", 0.5696, 0.4015, 0.9218], ["O", 0.2186, 0.5367, 0.9488]]}, "structure_after_r2scan": {"lattice_angstrom": [[11.81, 0.0, 0.0], [0.0, 11.81, 0.0], [0.0, 0.0, 30.482]], "sites_fractional": [["In", 0.9815, 0.9893, 0.482], ["In", 0.2098, 0.1995, 0.4975], ["In", 0.9755, 0.4806, 0.487], ["In", 0.2112, 0.7097, 0.4899], ["In", 0.5225, 0.0196, 0.4838], ["In", 0.7348, 0.2739, 0.4938], ["In", 0.5, 0.5221, 0.4751], ["In", 0.7533, 0.7366, 0.4831], ["P", 0.1175, 0.3526, 0.4438], ["P", 0.3586, 0.1127, 0.4407], ["P", 0.1171, 0.861, 0.4406], ["P", 0.3588, 0.6364, 0.4335], ["P", 0.6181, 0.3751, 0.4326], ["P", 0.8625, 0.1323, 0.4404], ["P", 0.6276, 0.8723, 0.4364], ["P", 0.8778, 0.6175, 0.4331], ["In", 0.995, 0.2436, 0.389], ["In", 0.2438, 0.9908, 0.3892], ["In", 0.9972, 0.7454, 0.3865], ["In", 0.2417, 0.4884, 0.3907], ["In", 0.49, 0.2418, 0.3899], ["In", 0.7505, 0.0007, 0.3884], ["In", 0.4992, 0.753, 0.3873], ["In", 0.7465, 0.4973, 0.3866], ["P", 0.125, 0.125, 0.339], ["P", 0.375, 0.375, 0.339], ["P", 0.125, 0.625, 0.339], ["P", 0.375, 0.875, 0.339], ["P", 0.625, 0.125, 0.339], ["P", 0.875, 0.375, 0.339], ["P", 0.625, 0.625, 0.339], ["P", 0.875, 0.875, 0.339], ["In", 0.0, 0.0, 0.2906], ["In", 0.25, 0.25, 0.2906], ["In", 0.0, 0.5, 0.2906], ["In", 0.25, 0.75, 0.2906], ["In", 0.5, 0.0, 0.2906], ["In", 0.75, 0.25, 0.2906], ["In", 0.5, 0.5, 0.2906], ["In", 0.75, 0.75, 0.2906], ["P", 0.125, 0.375, 0.2421], ["P", 0.375, 0.125, 0.2421], ["P", 0.125, 0.875, 0.2421], ["P", 0.375, 0.625, 0.2421], ["P", 0.625, 0.375, 0.2421], ["P", 0.875, 0.125, 0.2421], ["P", 0.625, 0.875, 0.2421], ["P", 0.875, 0.625, 0.2421], ["In", 0.0, 0.25, 0.1937], ["In", 0.25, 0.0, 0.1937], ["In", 0.0, 0.75, 0.1937], ["In", 0.25, 0.5, 0.1937], ["In", 0.5, 0.25, 0.1937], ["In", 0.75, 0.0, 0.1937], ["In", 0.5, 0.75, 0.1937], ["In", 0.75, 0.5, 0.1937], ["P", 0.125, 0.125, 0.1453], ["P", 0.375, 0.375, 0.1453], ["P", 0.125, 0.625, 0.1453], ["P", 0.375, 0.875, 0.1453], ["P", 0.625, 0.125, 0.1453], ["P", 0.875, 0.375, 0.1453], ["P", 0.625, 0.625, 0.1453], ["P", 0.875, 0.875, 0.1453], ["In", 0.9946, 0.0062, 0.0978], ["In", 0.2454, 0.2547, 0.0973], ["In", 0.0032, 0.5045, 0.0938], ["In", 0.2514, 0.7488, 0.095], ["In", 0.503, 0.9985, 0.0963], ["In", 0.7475, 0.2535, 0.0973], ["In", 0.5021, 0.4991, 0.0965], ["In", 0.7527, 0.7478, 0.0951], ["P", 0.1412, 0.388, 0.0448], ["P", 0.3749, 0.1303, 0.0502], ["P", 0.1204, 0.8807, 0.0516], ["P", 0.3924, 0.6339, 0.0462], ["P", 0.6226, 0.3727, 0.0469], ["P", 0.8905, 0.151, 0.0515], ["P", 0.6408, 0.8848, 0.0454], ["P", 0.883, 0.6371, 0.0395], ["In", 0.0031, 0.2823, 0.9947], ["In", 0.2335, 0.0219, 0.0057], ["In", 0.997, 0.7907, 0.9932], ["In", 0.3004, 0.486, 0.9983], ["In", 0.5063, 0.2303, 0.9982], ["In", 0.7764, 0.0227, 0.0043], ["In", 0.493, 0.7881, 0.9993], ["In", 0.7587, 0.4923, 0.0009], ["O", 0.2127, 0.9992, 0.9341], ["O", 0.077, 0.9979, 0.6581], ["O", 0.8559, 0.8823, 0.5156], ["O", 0.636, 0.9434, 0.9086], ["O", 0.1156, 0.3689, 0.5647], ["O", 0.4477, 0.1668, 0.9342], ["O", 0.6613, 0.2915, 0.9143], ["O", 0.449, 0.401, 0.9682], ["O", 0.7069, 0.6051, 0.6764], ["O", 0.257, 0.9102, 0.6154], ["O", 0.9077, 0.1557, 0.9265], ["Hf", 0.3481, 0.2382, 0.6227], ["Hf", 0.6318, 0.0976, 0.8075], ["O", 0.7042, 0.3786, 0.7089], ["O", 0.5069, 0.1451, 0.7582], ["Hf", 0.7681, 0.7753, 0.6613], ["O", 0.129, 0.8445, 0.8354], ["Hf", 0.2436, 0.0226, 0.6724], ["O", 0.9154, 0.1066, 0.7133], ["O", 0.7388, 0.4257, 0.6102], ["O", 0.9459, 0.6047, 0.9129], ["O", 0.3366, 0.8703, 0.9908], ["O", 0.1188, 0.5668, 0.5118], ["O", 0.8147, 0.7766, 0.7355], ["O", 0.1167, 0.1078, 0.8688], ["Hf", 0.8538, 0.3094, 0.9088], ["O", 0.7926, 0.4482, 0.8662], ["Hf", 0.342, 0.4043, 0.8298], ["O", 0.9696, 0.4933, 0.7937], ["O", 0.2625, 0.5436, 0.8047], ["O", 0.0911, 0.2938, 0.67], ["O", 0.6157, 0.3887, 0.5391], ["Hf", 0.1058, 0.2544, 0.8336], ["Hf", 0.776, 0.6228, 0.8848], ["O", 0.4739, 0.7791, 0.9324], ["O", 0.2949, 0.2351, 0.8251], ["O", 0.6032, 0.6113, 0.5945], ["O", 0.2564, 0.7308, 0.7622], ["O", 0.0538, 0.1368, 0.7888], ["O", 0.3204, 0.225, 0.5498], ["Hf", 0.8739, 0.6368, 0.7685], ["Hf", 0.8019, 0.4654, 0.668], ["O", 0.0149, 0.3626, 0.9261], ["O", 0.422, 0.7788, 0.8163], ["O", 0.9089, 0.3119, 0.7459], ["O", 0.6795, 0.5425, 0.9384], ["O", 0.1433, 0.3385, 0.7691], ["O", 0.4281, 0.3935, 0.7734], ["O", 0.8507, 0.9206, 0.6758], ["Hf", 0.0362, 0.9866, 0.8203], ["O", 0.8575, 0.2522, 0.6517], ["Hf", 0.0395, 0.5903, 0.662], ["Hf", 0.9195, 0.7794, 0.5739], ["O", 0.3784, 0.9323, 0.8819], ["O", 0.9196, 0.5508, 0.7075], ["O", 0.0073, 0.1489, 0.5983], ["Hf", 0.293, 0.8407, 0.9283], ["O", 0.7499, 0.0592, 0.6195], ["O", 0.5061, 0.6635, 0.73], ["Dy", 0.6925, 0.2399, 0.6082], ["O", 0.7125, 0.0512, 0.7446], ["Hf", 0.2337, 0.7436, 0.6084], ["Hf", 0.3163, 0.4917, 0.6619], ["Hf", 0.0174, 0.3115, 0.6141], ["O", 0.7363, 0.1038, 0.8638], ["O", 0.9551, 0.4668, 0.6303], ["O", 0.3301, 0.4101, 0.6046], ["Hf", 0.4207, 0.7921, 0.7505], ["Hf", 0.031, 0.0425, 0.932], ["O", 0.8668, 0.967, 0.8083], ["O", 0.4028, 0.1079, 0.6739], ["O", 0.8372, 0.4131, 0.5192], ["O", 0.6053, 0.8043, 0.6611], ["O", 0.0943, 0.8102, 0.5711], ["Hf", 0.1116, 0.9984, 0.5871], ["Hf", 0.1238, 0.5161, 0.7669], ["Hf", 0.2322, 0.4908, 0.5552], ["Hf", 0.5248, 0.8276, 0.8711], ["O", 0.0999, 0.7947, 0.9349], ["O", 0.6362, 0.6077, 0.502], ["Dy", 0.3311, 0.1062, 0.8838], ["O", 0.9192, 0.6981, 0.6335], ["O", 0.0481, 0.6745, 0.7548], ["Hf", 0.9081, 0.0673, 0.6439], ["Hf", 0.0534, 0.2219, 0.7276], ["O", 0.3745, 0.439, 0.5168], ["Hf", 0.1376, 0.8069, 0.727], ["O", 0.8773, 0.6939, 0.8309], ["O", 0.4649, 0.4403, 0.8699], ["O", 0.1289, 0.7425, 0.6668], ["O", 0.8412, 0.6513, 0.5413], ["O", 0.1169, 0.0567, 0.5232], ["O", 0.8291, 0.7852, 0.9038], ["Hf", 0.0912, 0.5032, 0.9044], ["Hf", 0.5474, 0.0585, 0.7051], ["O", 0.3301, 0.3258, 0.6816], ["Hf", 0.9996, 0.7557, 0.8817], ["O", 0.9408, 0.2927, 0.8458], ["O", 0.6437, 0.1165, 0.9767], ["O", 0.1791, 0.397, 0.8616], ["O", 0.1051, 0.631, 0.8561], ["Hf", 0.4717, 0.2977, 0.5359], ["O", 0.5178, 0.9183, 0.7368], ["O", 0.6372, 0.7018, 0.8658], ["O", 0.6456, 0.1781, 0.678], ["O", 0.746, 0.5229, 0.7785], ["O", 0.6003, 0.962, 0.5392], ["O", 0.0296, 0.9193, 0.7549], ["Hf", 0.7754, 0.9283, 0.8675], ["Dy", 0.3473, 0.2362, 0.7445], ["Hf", 0.8559, 0.9443, 0.7414], ["O", 0.7206, 0.2502, 0.7876], ["O", 0.9617, 0.9409, 0.8795], ["O", 0.3039, 0.7074, 0.889], ["O", 0.6407, 0.9249, 0.8249], ["O", 0.2856, 0.8915, 0.7122], ["O", 0.9232, 0.9469, 0.9719], ["O", 0.1737, 0.5657, 0.616], ["Hf", 0.6063, 0.1181, 0.9115], ["O", 0.9406, 0.9563, 0.5884], ["Hf", 0.8357, 0.3837, 0.8031], ["O", 0.2266, 0.1245, 0.6171], ["Hf", 0.2457, 0.7111, 0.8305], ["O", 0.1008, 0.1381, 0.98], ["O", 0.767, 0.8301, 0.5973], ["Hf", 0.7124, 0.5277, 0.5552], ["Hf", 0.7509, 0.9862, 0.5604], ["Hf", 0.5386, 0.6509, 0.6509], ["O", 0.8418, 0.356, 0.9732], ["O", 0.7599, 0.1583, 0.5454], ["Hf", 0.7699, 0.2192, 0.7216], ["O", 0.5048, 0.2384, 0.5976], ["O", 0.5113, 0.1217, 0.8527], ["O", 0.1739, 0.5207, 0.7034], ["O", 0.2861, 0.6704, 0.5514], ["Dy", 0.5722, 0.4916, 0.7409], ["O", 0.5513, 0.192, 0.4975], ["O", 0.2026, 0.1308, 0.722], ["O", 0.3646, 0.6658, 0.6435], ["O", 0.4822, 0.4956, 0.6768], ["Hf", 0.5616, 0.4256, 0.9212], ["O", 0.1987, 0.5342, 0.9485]]}, "definitions": "The barrier for holes is the channel's valence edge less the insulator's, and that for electrons is the insulator's conduction edge less the channel's. By our own rule, the glass's valence edge passes over one filled level for every 20 anions, which in oxides usually puts it 0.2 to 0.7 eV under the highest, and with nitrogen can put it further. Its conduction edge passes over up to as many empty levels that are spread over fewer than ten atoms.", "run_times": ["r²SCAN and HSE06 on the channel's crystal in our DFT code (8 atoms): 28 s on 16 vCPUs (AMD EPYC).", "melt, quench and vibrations of the glass with PET-MAD, 6 runs (103 atoms): 875 to 1,876 s each on 4 vCPUs (AMD EPYC, Intel Xeon).", "r²SCAN relaxation of the glass in our DFT code, 6 runs (103 atoms): 170 to 494 s each on 16 vCPUs (AMD EPYC, Intel Xeon).", "levels of the glass in our DFT code, once with HSE06 and twice with dielectric-dependent PBE0, 6 runs (103 atoms): 437 to 1,045 s each on 16 vCPUs (AMD EPYC, Intel Xeon).", "melt and quench of the insulator on the channel with PET-MAD, 10 runs (230 atoms): 930 to 1,713 s each on 16 vCPUs (AMD EPYC, Intel Xeon).", "r²SCAN relaxation of the stack in our DFT code, 10 runs (230 atoms): 252 to 685 s each on 16 vCPUs (AMD EPYC, Intel Xeon)."]}